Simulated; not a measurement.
{"formula": "CdGaAsS", "space_group": "R3m", "property": "point defect", "of": {"defect": "Li on Cd's site"}, "method": {"name": "HSE06 supercell at one k-point, with the atoms held where r²SCAN left them after a search in PBEsol, and corrected for its size", "program": "VASP 6.6.1, with our DFT code for the band gap and the permittivities, and pydefect 0.10.1 for the correction", "known_error": "Only two deep acceptors' levels were checked, which were 0.06 and 0.13 eV deeper than measured; it binds localised holes less deeply than our study in r²SCAN, by up to 2 eV in the widest gaps."}, "notes": ["Charges from +1 to −1 were calculated, in a supercell of 48 atoms whose images lie 10.8 Å apart. There, at one mean-value k-point, away from Γ, VASP relaxed ten defect structures with PBEsol, and then, with r²SCAN, the best at each charge that the defect held. A relaxation stops, often at its first step in the second functional, once it is predicted to gain under 4 meV more in the first or 8 meV in the second, and that gain is counted. One that runs out of steps may have up to 50 meV left. The size correction (after Kumagai and Oba) uses a static permittivity of 11.3 to 11.7 by axis.", "Only the nearest neighbours are listed, so longer bonds may be left out."], "values": {"host_band_gap_eV": 1.39, "stable_charges": [0, -1], "further_charges_may_be_stable": true, "transition_levels": [{"charges": "0/-1", "above_valence_band_eV": 0.05, "below_conduction_band_eV": 1.34}]}, "structure": {"cell": {"a": 4.05, "c": 20.212}, "sites": [["Cd", "3a", 0, 0, 0], ["Ga", "3a", 0, 0, 0.4996], ["As", "3a", 0, 0, 0.8709], ["S", "3a", 0, 0, 0.3844]], "relaxed_in": "r²SCAN", "starting_structure": "a calculated one, made by putting other elements into a structure from the Materials Project or the Crystallography Open Database and relaxing it with the learned potential PET-OMat"}, "ground_state": {"method": "r²SCAN", "program": "our DFT code", "energy_above_hull_meV_per_atom": 12, "magnetic_order": "none"}, "notes_on_the_results": {"notes": ["VASP then ran HSE06 on two of the defect's structures and on the perfect cell, with the atoms held. Those are the states that were stable in r²SCAN or might become so, and the hybrid hasn't tested any other charge. The valence-band top is the perfect cell's highest level, moved by r²SCAN's step from its k-point to the true top, and the gap of 1.4 eV is HSE06's by our DFT code.", "As the Fermi level rises through the gap, the defect's charge goes from 0 to −1. (0/−1) lies 0.05 eV above the valence-band top and 1.34 eV below the conduction-band bottom. No positive state was found to be stable in the gap (but no starting structure put a second hole into the first one's distortion).", "Counting from the valence-band top, the study from r²SCAN's energies, in the same gap, has (0/−1) at 0.22 eV. That study's energy at a charge of 0 isn't plain r²SCAN's, whose self-interaction tends to spread a carrier. The trapped hole's energy is taken from its orbital, as calculated in the same structure without that carrier.", "At a charge of −1, it has 3 S at 2.41 Å and 1 As at 2.62 Å, where Cd had 3 S at 2.56 Å and 1 As at 2.61 Å. At a charge of 0, with one unpaired electron and 69% of the atoms' spin on one As, it has 3 S at 2.35 Å, where Cd had 3 S at 2.56 Å and 1 As at 2.61 Å (of which 1 As is now 3.18 Å away), and lies 0.4 Å off the site.", "The remaining notes are on the crystal's structure and ground state.", "At its size, the gap in r²SCAN is typically 20 to 40% too narrow, by our tests, and can be under half the real one."]}, "run_times": {"this_property": ["Our DFT code, r²SCAN single point (4 atoms, 108 k-points): 4 s on 4 vCPUs (AMD EPYC 9R45).", "Our DFT code, HSE06 single point with band energies (4 atoms, 196 k-points, bands at 2 k-points): 58 s on 16 vCPUs (Intel Xeon).", "Our DFT code, r²SCAN single point with band energies (4 atoms, 196 k-points, bands at 4 k-points): 4 s on 4 vCPUs (AMD EPYC).", "Our DFT code, r²SCAN DFPT Γ-point phonons, permittivity and Born charges with their ground state (4 atoms, 256 k-points, further k-points of its own for the field's response): 25 s on 16 vCPUs (AMD EPYC).", "pydefect, finite-size charge corrections, 13 runs: 1 to 3 s each on 4 vCPUs (AMD EPYC), summing to 22 s.", "Its runs, timed or not, include those on the perfect crystal, and the semilocal search for the defect's structures."]}}